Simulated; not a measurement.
{"formula": "MgNb2O6", "space_group": "C2/m", "property": "Bader charges", "method": {"name": "r²SCAN, with Bader's analysis of the density", "program": "our DFT code", "known_error": "In our tests on over 100 crystals, our DFT code's and VASP's mean charges of an element differed by 0.01 e in the median, and by about 0.3 e at most, in perchlorates, where our DFT code's match a calculation with all the electrons."}, "notes": ["A Bader charge is not an oxidation state: in a salt it's usually smaller, and in an alloy it also counts how the atoms share the space.", "Our own script averages the atoms' charges, and gives any maximum of the density on a bond between two like atoms of a non-metal or metalloid to those atoms.", "The remaining notes are on the crystal's structure and ground state.", "In a wide-gap oxide of Ti, V, Nb, Ta, Mo or W, the gap in r²SCAN is typically 0 to 15% below the measured edge of absorption, by our tests."], "values": {"mean_charges_e": {"Mg": 1.79, "Nb": 2.82, "O": -1.24}, "mean_basin_volumes_Å3": {"Mg": 5.4, "Nb": 9.4, "O": 14.5}}, "structure": {"cell": {"a": 9.84, "b": 3.745, "c": 6.686, "beta": 115.1}, "sites": [["Mg", "2a", 0, 0, 0], ["Nb", "4i", 0.1821, 0, 0.6464], ["O", "4i", 0.0164, 0, 0.7088], ["O", "4i", 0.3037, 0, 0.4318], ["O", "4i", 0.348, 0, 0.9039]], "relaxed_in": "r²SCAN", "starting_structure": "a calculated one from the Alexandria database"}, "ground_state": {"method": "r²SCAN", "program": "our DFT code", "energy_above_hull_meV_per_atom": 73, "magnetic_order": "none"}, "notes_on_the_results": {"notes": ["The remaining notes are on the crystal's structure and ground state.", "The crystal lies 73 meV per atom above another structure of this formula, a measured one (COD 9012222) in space group Pbcn."]}, "run_times": {"this_property": ["Our DFT code, r²SCAN single point with Bader charges (9 atoms, 360 k-points): 13 s on 4 vCPUs (AMD EPYC)."]}}